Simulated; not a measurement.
{"material": "AlN with Si on 12.5% of the cation sites and compensating vacancies on 4.17% of the cation sites, stress-free", "series": ["AlN with 6 X on cation sites and 2 cation vacancies, in a cell of 48 formula units, stress-free: the element X changes", "AlN with 3n Si on cation sites and n cation vacancies, in a cell of 48 formula units, stress-free: the number n changes", "Wurtzites with 6 Si on cation sites and 2 cation vacancies, in a cell of 48 formula units, stress-free: the host changes"], "method": "Plane-wave PAW DFT in our DFT code, with static nuclei, in a neutral periodic cell of 48 formula units, Al40Si6N48. Structures were searched with the learned potential PET-MAD, which also proposed the steps, and relaxed on r²SCAN+rVV10's forces at the k-point (¼, ¼, ¼). Values in r²SCAN, PBEsol and LDA are each relaxed again in that functional, on its own lattice, and HSE06's are single points on the r²SCAN+rVV10 structures. Energies, gaps and charges are taken on four k-points that include Γ, after a search for lower electronic states, which also tries spin in the main method, and in the others if the gap is narrow. A gap is between the last filled and the first empty level there, a defect's included. The smooth cutoff is centred at 570 eV, or 510 eV in HSE06. The cell's size and c/a are free, and it keeps its hexagonal shape. The cations are in one fixed quasi-random arrangement. Coordinations are Hoppe's effective ones, with their weighted bond lengths. The dopants' and vacancies' sites aren't searched again in the reversed state, so it can differ in energy. Uniform reversal is a climbing elastic band on which the columns of atoms along c are held in step. The atoms are otherwise free. A barrier is its top over the starting state. That top wasn't tested for a second unstable direction, so a lower way may lie beside it. The polarisation is half the charge that a reversal moves along c, by Berry phases. Those phases, and the images' and the reversed state's energies, are at (¼, ¼, ¼). The steepest slope is the field along c at which the band's own path would run downhill throughout. Nothing is relaxed in a field, so it only estimates the intrinsic coercive field. Real films switch by nuclei and moving walls, at lower fields. The free path holds no atoms, and its barrier depends on the cell's size. It was searched with PET-MAD, on which its way between the saddles rests. The other methods have only the saddle that is highest in the main one.", "known_errors": ["The checks against measurements give mean differences, for r²SCAN+rVV10 unless another method is named. Our marks were set beforehand. A value's is in brackets, and changes between compositions or stresses have to be within 50% of their size, with 80% going the right way.", "The polarisation, against the remanent one of AlScN, AlBN, AlYN, AlGdN, GaScN and ZnMgO films: 7% off on 15 values (mark 10%); the changes are 37% off; 6 of 6 go the right way. This met our marks.", "The steepest slope of a uniform reversal's energy against its polarisation, in stress-free cells, against alloy films' coercive fields: 4.0 times as large on 9 values (mark 50%). This missed our marks. In clamped AlScN it's 6 times. Films switch by nuclei and moving walls.", "That slope's relative changes, against those of coercive fields: the changes are 39% off; 12 of 14 go the right way. This met our marks.", "Barriers have no measured values. Other dopants weren't checked, nor the effects of vacancies.", "VASP's r²SCAN+rVV10 differs by 1% on 6 barriers (of 228 meV per formula unit on average).", "In undoped crystals, on 24 barriers (of 409 meV per formula unit on average), the differences from the RPA are 3% for r²SCAN+rVV10, 4% for r²SCAN, 8% for PBEsol, 4% for LDA and 2% for HSE06.", "The free path is searched twice, the second time harder, and the lower sound one is kept. ", "Our DFT code warns that the Berry phases' mesh is coarse, but 2×2×4 k-points changed 7 polarisations by 0.2% at most.", "Another quasi-random arrangement of the dopants changed 12 uniform barriers by 4% on average, and 19 meV per formula unit at most."], "starting_state": {"r²SCAN+rVV10": {"a_A": 3.088, "c_A": 4.945, "c_over_a": 1.602, "mean_u": 0.3822, "least_and_most_buckling_of_a_column_A": [0.39, 0.69], "volume_per_cation_site_A3": 20.42, "by_element": {"Al": {"coordination": 4.0, "bond_A": 1.883, "bader_charge_e": 2.5}, "Si": {"coordination": 3.8, "bond_A": 1.756, "bader_charge_e": 3.15}, "N": {"coordination": 3.8, "bond_A": 1.862, "bader_charge_e": -2.48}}}, "gap_eV": {"r²SCAN+rVV10": 3.4, "HSE06": 4.19}}, "uniform_reversal": {"by the layered hexagonal structure": {"motion": "Each buckled layer flattens, and buckles the other way.", "barrier_meV_per_formula_unit": {"r²SCAN+rVV10": 222.6, "r²SCAN": 232.5, "PBEsol": 186.4, "LDA": 183.7, "HSE06": 219.6}, "polarisation_uC_per_cm2": {"r²SCAN+rVV10": 137.0, "r²SCAN": 136.7, "PBEsol": 135.8, "LDA": 137.8}, "steepest_slope_as_a_field_there_and_back_MV_per_cm": {"r²SCAN+rVV10": [31.2, 30.0], "r²SCAN": [32.0, 31.0], "PBEsol": [26.8, 25.6], "LDA": [27.1, 25.9]}, "reversed_state's_energy_meV_per_formula_unit": {"r²SCAN+rVV10": 12.0, "r²SCAN": 12.1, "PBEsol": 11.0, "LDA": 11.0}, "r²SCAN+rVV10": {"anions'_mean_travel_against_the_cations_A": 1.17, "effective_charge_of_an_anion_over_that_travel_e": -2.98, "images": {"charge_switched_uC_per_cm2": [0.0, 8.1, 21.5, 42.6, 75.0, 118.6, 158.2, 190.9, 215.0, 238.1, 255.0, 266.0, 273.9], "energy_meV_per_formula_unit": [0.0, 17.9, 70.1, 142.8, 204.4, 222.5, 222.8, 213.0, 184.0, 129.3, 70.2, 28.5, 12.0], "largest_force_left_eV_per_A": 0.06}}, "top": {"r²SCAN+rVV10": {"a_A": 3.251, "c_A": 4.174, "c_over_a": 1.284, "mean_u": 0.5168, "least_and_most_buckling_of_a_column_A": [-0.08, -0.02], "volume_per_cation_site_A3": 19.11, "by_element": {"Al": {"coordination": 4.5, "bond_A": 1.927, "bader_charge_e": 2.53}, "Si": {"coordination": 4.2, "bond_A": 1.804, "bader_charge_e": 3.16}, "N": {"coordination": 4.2, "bond_A": 1.907, "bader_charge_e": -2.5}}}, "gap_eV": {"r²SCAN+rVV10": 3.7, "HSE06": 4.45}}}}, "lowest_free_path_found": {"search": "PET-MAD relaxed 10 paths, towards 1 reversed state. The one that was kept, by its r²SCAN+rVV10 top, began as the route by the layered hexagonal structure, taken by single columns. It has 23 high summits in PET-MAD, of which r²SCAN+rVV10 refined 1.", "barrier_meV_per_formula_unit": {"r²SCAN+rVV10": 82.3, "r²SCAN": 79.4, "PBEsol": 80.0, "LDA": 83.0, "HSE06": 80.2}, "r²SCAN+rVV10": {"barrier_eV_per_cell": 3.95, "barrier_over_the_lowest_uniform_one": 0.37, "columns_at_the_top": {"under a fifth of the way": 11, "on their way": 1, "over four fifths of the way": 12}}, "top": {"r²SCAN+rVV10": {"a_A": 3.093, "c_A": 5.009, "c_over_a": 1.62, "mean_u": 0.5046, "least_and_most_buckling_of_a_column_A": [-0.72, 0.73], "volume_per_cation_site_A3": 20.75, "by_element": {"Al": {"coordination": 3.9, "bond_A": 1.879, "bader_charge_e": 2.5}, "Si": {"coordination": 3.7, "bond_A": 1.749, "bader_charge_e": 3.14}, "N": {"coordination": 3.7, "bond_A": 1.857, "bader_charge_e": -2.48}}}, "gap_eV": {"r²SCAN+rVV10": 3.3, "HSE06": 4.08}}}, "changes": {"from": "AlN, stress-free", "the barrier to uniform reversal by the layered hexagonal structure, in meV per formula unit": {"r²SCAN+rVV10": -3.6, "r²SCAN": -2.3, "PBEsol": -8.1, "LDA": -10.4, "HSE06": -4.0, "methods_agree_on_the_sign": "yes"}, "the barrier on the lowest free path found, in meV per formula unit": {"r²SCAN+rVV10": -12.7, "r²SCAN": -12.0, "PBEsol": -12.5, "LDA": -13.0, "HSE06": -11.8, "methods_agree_on_the_sign": "yes"}, "the polarisation that reverses by the layered hexagonal structure, in μC/cm²": {"r²SCAN+rVV10": 2.0, "r²SCAN": 2.0, "PBEsol": 2.0, "LDA": 1.8, "methods_agree_on_the_sign": "yes"}}, "r²SCAN+rVV10_structure_at_the_top_by_the_layered_hexagonal_structure": {"cell_A": [[9.754, 0.0, 0.0], [0.0, 11.262, 0.0], [0.0, 0.0, 8.348]], "fractional_positions": {"Al": "0.0027 0.9973 0.9646; 0.1662 0.2505 0.9635; 0.9994 0.1669 0.2147; 0.1627 0.4161 0.2099; 0.0027 0.0006 0.4648; 0.1681 0.2496 0.4676; 0.9998 0.1654 0.7150; 0.1669 0.4191 0.7222; 0.9937 0.5035 0.9622; 0.1676 0.7471 0.9694; 0.0033 0.6695 0.2328; 0.1665 0.9107 0.2274; 0.0018 0.5020 0.4677; 0.0062 0.6690 0.6947; 0.1703 0.9096 0.7010; 0.3305 0.9980 0.9663; 0.5015 0.2565 0.9706; 0.3351 0.1676 0.2103; 0.5104 0.4219 0.2383; 0.4993 0.2479 0.4625; 0.3348 0.1679 0.7209; 0.3384 0.5012 0.9788; 0.5002 0.7435 0.9664; 0.3259 0.6699 0.2326; 0.5013 0.9146 0.2103; 0.4953 0.7504 0.4642; 0.4971 0.9147 0.7198; 0.6668 0.9991 0.9633; 0.8338 0.2558 0.9626; 0.6672 0.1677 0.2130; 0.6652 0.0000 0.4667; 0.8346 0.2480 0.4673; 0.6667 0.1692 0.7174; 0.8253 0.4206 0.6874; 0.6670 0.5018 0.9695; 0.8314 0.7454 0.9623; 0.8320 0.9153 0.2138; 0.8345 0.7520 0.4674; 0.6647 0.6583 0.6861; 0.8330 0.9148 0.7154", "Si": "0.3322 0.0023 0.4629; 0.5027 0.4221 0.6974; 0.3311 0.4970 0.4555; 0.3311 0.6652 0.7006; 0.8314 0.4211 0.2392; 0.6689 0.6642 0.2405", "N": "0.9985 0.9997 0.2238; 0.1684 0.2503 0.2258; 0.0012 0.1672 0.4735; 0.1759 0.4206 0.4774; 0.0017 0.9971 0.7225; 0.1683 0.2513 0.7220; 0.9995 0.1674 0.9734; 0.1681 0.4189 0.9718; 0.9944 0.4950 0.2251; 0.1672 0.7493 0.2081; 0.9902 0.6629 0.4688; 0.1773 0.9335 0.4710; 0.9974 0.4989 0.7206; 0.1794 0.7423 0.7365; 0.9973 0.6665 0.9767; 0.1682 0.9175 0.9747; 0.3367 0.0014 0.2282; 0.5016 0.2524 0.2262; 0.3363 0.1594 0.4760; 0.4782 0.4123 0.4766; 0.3350 0.0015 0.7197; 0.4995 0.2640 0.7234; 0.3358 0.1673 0.9719; 0.4997 0.4187 0.9789; 0.3323 0.4993 0.2326; 0.5039 0.7452 0.2281; 0.3432 0.6485 0.4802; 0.4884 0.9213 0.4744; 0.3429 0.5032 0.7218; 0.4906 0.7437 0.7182; 0.3372 0.6627 0.9727; 0.4987 0.9133 0.9725; 0.6653 0.0008 0.2242; 0.8313 0.2577 0.2234; 0.6654 0.1668 0.4764; 0.8447 0.4098 0.4594; 0.6633 0.9998 0.7226; 0.8330 0.2532 0.7220; 0.6659 0.1677 0.9712; 0.8325 0.4180 0.9871; 0.6763 0.5058 0.2179; 0.8243 0.7475 0.2243; 0.6640 0.6812 0.4610; 0.8336 0.9197 0.4741; 0.6563 0.4954 0.7328; 0.8294 0.7468 0.7210; 0.6649 0.6672 0.9858; 0.8327 0.9156 0.9725"}}, "run_times": ["one route's r²SCAN+rVV10 relaxations and elastic bands in our DFT code, with starts and steps from PET-MAD (94 atoms): 908 s on 8 vCPUs (Intel Xeon).", "a search for paths with PET-MAD, and its r²SCAN+rVV10 saddles in our DFT code, 2 runs (94 atoms): 6,335 to 14,701 s each on 8 vCPUs (Intel Xeon).", "r²SCAN+rVV10 single points in our DFT code, with a search for lower electronic states and Bader charges (94 atoms): 380 s on 8 vCPUs (Intel Xeon).", "the phases, bands and saddle relaxed again in r²SCAN, in our DFT code, with steps from PET-MAD (94 atoms): 411 s on 8 vCPUs (Intel Xeon).", "r²SCAN single points in our DFT code, with a search for lower electronic states (94 atoms): 274 s on 8 vCPUs (Intel Xeon).", "the phases, bands and saddle relaxed again in PBEsol, in our DFT code, with steps from PET-MAD (94 atoms): 252 s on 8 vCPUs (Intel Xeon).", "PBEsol single points in our DFT code, with a search for lower electronic states (94 atoms): 77 s on 8 vCPUs (Intel Xeon).", "the phases, bands and saddle relaxed again in LDA, in our DFT code, with steps from PET-MAD (94 atoms): 279 s on 8 vCPUs (AMD EPYC).", "LDA single points in our DFT code, with a search for lower electronic states (94 atoms): 50 s on 8 vCPUs (Intel Xeon).", "HSE06 single points in our DFT code, with a search for lower electronic states (94 atoms): 641 s on 16 vCPUs (Intel Xeon).", "r²SCAN+rVV10 single points in our DFT code, with a search for lower electronic states and Berry phases (94 atoms): 160 s on 8 vCPUs (Intel Xeon).", "r²SCAN single points in our DFT code, with a search for lower electronic states and Berry phases (94 atoms): 135 s on 8 vCPUs (AMD EPYC).", "PBEsol single points in our DFT code, with a search for lower electronic states and Berry phases (94 atoms): 128 s on 8 vCPUs (Intel Xeon).", "LDA single points in our DFT code, with a search for lower electronic states and Berry phases (94 atoms): 58 s on 8 vCPUs (Intel Xeon)."]}